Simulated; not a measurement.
{"formula": "K3LiP2O7", "space_group": "C222_1", "property": "band gap", "method": {"name": "HSE06, without phonons or spin–orbit coupling, but for the values that name the coupling", "program": "dft"}, "notes": ["HSE06's band edges were sought on its k-mesh, at points where the ground state's bands lie at or near their edges, and where its own levels pointed to a narrower gap. So a place that symmetry doesn't fix is usually taken from those bands, and is only rough.", "Coordinates of k are in the reciprocal axes of the conventional cell."], "values": {"band_gap_eV": 6.88, "gap_type": "indirect, but nearly direct", "valence_top_at": "near k = (0.33, 0, 0)", "conduction_bottom_at": "Γ", "least_direct_gap_eV": 6.9, "least_direct_gap_at": "Γ", "band_gap_with_spin_orbit_eV": 6.88}, "structure": {"cell": {"a": 6.051, "b": 9.304, "c": 13.319}, "sites": [["K", "4a", 0.1345, 0, 0], ["K", "8c", 0.1201, 0.3437, 0.1234], ["Li", "4b", 0, 0.9892, 0.25], ["P", "8c", 0.134, 0.3078, 0.8447], ["O", "4b", 0, 0.6223, 0.25], ["O", "8c", 0.0192, 0.3235, 0.5659], ["O", "8c", 0.1577, 0.1001, 0.3523], ["O", "8c", 0.1865, 0.1521, 0.8187]], "relaxed_in": "r²SCAN", "starting_structure": "a calculated one from the Materials Project"}, "ground_state": {"method": "r²SCAN", "program": "dft", "energy_above_hull_meV_per_atom": 0, "band_gap_eV": 5.79, "magnetic_order": "none"}, "notes_on_the_results": {"notes": ["Spin–orbit coupling doesn't change the gap in r²SCAN on this structure, and so is taken not to change HSE06's."], "on_the_method": {"known_error": "In our tests on 19 crystals other than halides to which it gave over 6 eV, HSE06 missed the measured gap, mostly an edge of absorption, by 0.65 eV on average, and was usually too narrow."}}, "run_times": {"this_property": ["HSE06 single point with band energies (26 atoms, 18 k-points, bands at 5 k-points): 30 s on 16 vCPUs (AMD EPYC).", "r²SCAN+SOC single point with band energies (26 atoms, 24 k-points, with a search for the band edges over many further k-points): 99 s on 16 vCPUs (AMD EPYC).", "Together these used 34 vCPU-minutes.", "Of these, the runs added for a study of the band edges with spin–orbit coupling (methods run: r²SCAN+SOC) used 26 vCPU-minutes.", "A calculation may also rest on runs that weren't added for it."]}}